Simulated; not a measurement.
{"formula": "Cs2SO4", "space_group": "Pnma", "property": "elastic stiffness", "method": {"name": "r²SCAN, from the stresses under strains of about 1% with the atoms relaxed, at 0 K", "program": "dft", "known_error": "In our tests of r²SCAN on semiconductors and insulators without moments, the bulk modulus was typically 6% from the measured one (167 crystals), and the shear modulus 4%, mostly too high (57)."}, "notes": ["The constants are the independent ones, in Voigt's notation, with x along a and y in the plane of a and b.", "The first three moduli are a polycrystal's, as Hill's means of Reuss's and Voigt's bounds, and they give the sound speeds and the Debye temperature. The hydrostatic bulk modulus is a single crystal's, in the limit of zero pressure. The minimum conductivity is Cahill's estimate of what vibrations alone would carry in the same solid fully disordered, at high temperature, and isn't the crystal's.", "An elastically stable crystal can still have unstable vibrations.", "The remaining notes are on the crystal's structure and ground state.", "The gap in r²SCAN is typically 20 to 30% too narrow, by our tests."], "caution": "The crystal's structure or ground state is in some doubt; see the notes after the results.", "structure": {"cell": {"a": 8.279, "b": 6.259, "c": 10.962}, "sites": [["Cs", "4c", 0.0121, 0.25, 0.1982], ["Cs", "4c", 0.3264, 0.25, 0.9086], ["S", "4c", 0.2587, 0.25, 0.5828], ["O", "4c", 0.2026, 0.25, 0.4536], ["O", "4c", 0.4376, 0.25, 0.5881], ["O", "8d", 0.1949, 0.056, 0.6448]], "relaxed_in": "r²SCAN", "starting_structure": "a measured one from the Crystallography Open Database"}, "values": {"bulk_modulus_GPa": 27.0, "shear_modulus_GPa": 12.8, "young_modulus_GPa": 33.2, "poisson_ratio": 0.29, "elastically_stable": true, "elastic_constants_GPa": {"C11": 38.5, "C12": 19.2, "C13": 18.8, "C22": 46.6, "C23": 19.7, "C33": 43.1, "C44": 13.6, "C55": 13.6, "C66": 13.7}, "density_g_per_cm3": 4.23, "hydrostatic_bulk_modulus_GPa": 26.9, "bulk_modulus_bounds_GPa": [26.9, 27.1], "shear_modulus_bounds_GPa": [12.8, 12.9], "universal_anisotropy_index": 0.05, "bulk_over_shear_modulus": 2.1, "young_moduli_along_x_y_z_GPa": [27.3, 33.9, 31.0], "linear_compressibilities_along_x_y_z_per_TPa": [15.0, 10.2, 12.0], "longitudinal_sound_speed_km_per_s": 3.23, "transverse_sound_speed_km_per_s": 1.74, "mean_sound_speed_km_per_s": 1.94, "debye_temperature_K": 212, "minimum_lattice_thermal_conductivity_W_per_m_K": 0.5}, "measured": ["Measured: bulk modulus 28.4 GPa.", "Measured: density 4.24 g/cm³ (orthorhombic, 293 K).", "Measured: density 4.24 g/cm³ (288 to 298 K).", "Measured: density 4.243 g/cm³ (orthorhombic, single crystal, 293 K)."], "ground_state": {"method": "r²SCAN", "program": "dft", "energy_above_hull_meV_per_atom": 0, "magnetic_order": "none"}, "notes_on_the_results": {"notes": ["The remaining notes are on the crystal's structure and ground state.", "Learned potentials relaxed some other structures of this formula and put them higher, and DFT didn't calculate them, so one may still be lower."]}, "run_times": {"this_property": ["r²SCAN relaxation in a fixed cell for the elastic constants, 2 runs (28 atoms, 36 k-points): 32 s (2 steps) and 42 s (5 steps) on 4 vCPUs.", "r²SCAN relaxation in a fixed cell for the elastic constants, 3 runs (28 atoms, 36 k-points): from 13 s (5 steps) to 32 s (6 steps) on 16 vCPUs (AMD EPYC), summing to 65 s.", "r²SCAN relaxation in a fixed cell for the elastic constants, 2 runs (28 atoms, 36 k-points, 5 steps): 3 to 4 s each on one H100 GPU.", "Together these used 22 vCPU-minutes and 7 s of an H100."]}}